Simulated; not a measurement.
{"formula": "Ho2ReO5", "space_group": "I4/m", "property": "relaxed structure and formation energy", "method": {"name": "r²SCAN", "program": "our DFT code", "known_error": "On compounds of trivalent lanthanides with 4f in the core in our tests, it missed measured volumes by 1.5% and five formation enthalpies by 0.1 eV per atom on average. Its competing phases and elements may have used any of our builds. Put on one zero, their energies agreed within 0.13 meV per atom in nine of ten, but about one magnetic run in fifty ended in another state."}, "notes": ["A learned potential took the relaxation's first steps, and DFT finished it. No distortion of lower symmetry was looked for, except any that an order of spins or orbitals brings, so the crystal may be unstable against one.", "The values with spin–orbit coupling rest on a further run, with no atom moved. All the others leave it out. In our tests on six compounds, our DFT code and VASP differed by 0.01 eV per atom on average in the coupling's effect on the formation energy.", "The hull is built from a list of measured and predicted phases of these elements, in the same method. Most of those were relaxed by a learned potential and then loosely by DFT, which in a few left the potential's cell as it was.", "A label such as O1 counts that element's sites, in the structure's order.", "The formation energy is relative to hcp Ho (taken without spin, though weak 5d moments would lower that metal by about 20 meV per atom in r²SCAN with 4f frozen), hcp Re and O₂ molecules.", "Ho is calculated as trivalent, with its 4f electrons held in the core, so their moment and levels are left out. Its PAW file is pslibrary's, regenerated with an added f projector that was set by agreement with VASP.", "Holding 4f in the core leaves false steps in formation energy from one lanthanide to the next. In our tests against measurement, and relative to La₂O₃, the sesquioxides in plain r²SCAN are bound too weakly by 0.4 eV for each Pr, 0.25 for Nd and 0.1 for Sm, and too strongly by up to 0.1 for Tb to Er and 0.2 for Tm. Gd's and Lu's, with 4f in the valence, are 0.15 and 0.2 too weak on that scale. The steps are smaller in alloys. The energy above the hull mostly cancels these steps. A frozen 4f shell overstates the lanthanides' contraction. In our r²SCAN tests against measured cells, insulators' volumes were typically 2% too large with Pr or Nd and 1 to 2% too small with Dy to Tm, against 0.5% too large with Y, La or Lu.", "The gap in r²SCAN is typically 20 to 30% too narrow, by our tests.", "With spin–orbit coupling a gap in r²SCAN is usually too narrow, so it needn't be nearer the real one than the gap without.", "Its values with spin–orbit coupling are our DFT code's without it, plus the changes that VASP finds in r²SCAN, since our DFT code can't add it with our PAW files that hold 4f electrons in the core."], "values": {"formation_energy_eV_per_atom": -3.112, "energy_above_hull_meV_per_atom": 19, "band_gap_eV": 1.31, "gap_is_direct": false, "least_direct_gap_eV": 1.33, "density_g_per_cm3": 9.63, "volume_Å3_per_atom": 12.85, "magnetic_order_without_4f_moments": "none", "formation_energy_with_spin_orbit_eV_per_atom": -3.091, "band_gap_with_spin_orbit_eV": 1.16, "least_direct_gap_with_spin_orbit_eV": 1.21, "dimensions_of_bonding": 3, "is_polar": false, "nearest_neighbours_Å": {"Re–O": 1.91, "Ho–O": 2.25}, "neighbours": {"Ho": "8 O at 2.25 to 2.47 Å [HoO₈ cube]", "Re": "4 O at 1.91 Å and 1 Re at 2.21 Å [ReO₄, all to one side, with angles of 88 and 158°]", "O1": "4 Ho at 2.25 Å", "O2": "1 Re at 1.91 Å and 3 Ho (1 at 2.36, 1 at 2.43 and 1 at 2.47 Å)"}, "shortest_distances_of_other_pairs_Å": {"Ho–Re": 3.36, "Ho–Ho": 3.49}, "lowest_mixture_of_other_formulas": [{"formula": "Ho5Re2O12", "space_group": "C2/m", "share_of_atoms": 0.95, "formation_energy_eV_per_atom": -3.231, "structure_is_from": "the Materials Project"}, {"formula": "ReO2", "space_group": "Pbcn", "share_of_atoms": 0.037, "formation_energy_eV_per_atom": -1.644, "structure_is_from": "the Materials Project"}, {"formula": "Re", "share_of_atoms": 0.013}], "energy_above_that_mixture_meV_per_atom": 19}, "structure": {"cell": {"a": 8.524, "c": 5.658}, "sites": [["Ho", "8h", 0.1021, 0.3223, 0], ["Re", "4e", 0, 0, 0.3049], ["O", "4d", 0, 0.5, 0.25], ["O", "16i", 0.0991, 0.8036, 0.2393]], "relaxed_in": "r²SCAN", "before_relaxation": {"source": "a calculated one from the Open Quantum Materials Database", "space_group": "I4/m", "cell": {"a": 8.544, "c": 5.64}, "sites": [["Ho", "8h", 0.1015, 0.322, 0], ["Re", "4e", 0, 0, 0.3047], ["O", "4d", 0, 0.5, 0.25], ["O", "16i", 0.1002, 0.8021, 0.2404]]}}, "notes_on_the_results": {"notes": ["Through its 8 O, Ho shares edges with 9 Ho and 2 Re, and corners with 2 Re. Through its 4 O, Re shares edges with 4 Ho, and corners with 4 Ho.", "Another structure of this formula, one built by analogy in space group P4/n, lies 10 meV per atom below the crystal. That structure has a formation energy of −3.123 eV per atom and 12.4 Å³ per atom, and is listed with 32 atoms in its primitive cell. On its own mesh of k-points, that structure's gap is 1.2 eV in r²SCAN.", "The relaxed crystal is itself among the listed phases, one built by analogy with a form of La₂ReO₅.", "No moments survive from a start with parallel spins.", "The band gap is indirect, from a point near k = (0.49, 0.49, 0.44) to the zone-boundary point k = (0.5, 0.5, 0.5). At their nearest, the two edges' k-points lie 0.07 Å⁻¹ apart. The least direct gap lies at the zone-boundary point k = (0.5, 0.5, 0.5). Here k is in the reciprocal axes of the conventional cell.", "In VASP's r²SCAN, the gap with spin–orbit coupling is 1.16 eV, against 1.31 eV without it. Its band edges weren't searched for again with spin–orbit coupling, so its gap with that may be too wide."]}, "run_times": {"relaxation_and_ground_state": ["The learned potential PET-OMat, first guess at the structure, which DFT may not use (16 atoms): 8 s on 4 vCPUs (Intel Xeon).", "Our DFT code, r²SCAN single point, 2 runs (16 atoms): 9 s (45 k-points, spin-polarised) and 26 s (180 k-points) on 4 vCPUs (Intel Xeon).", "Our DFT code, r²SCAN relaxation (16 atoms, 45 k-points, 6 steps): 29 s on 4 vCPUs (Intel Xeon).", "Our DFT code, r²SCAN single point with band energies, 3 runs (16 atoms, 45 k-points): from 11 s (bands at 30 k-points) to 31 s (bands at 43 k-points) on 4 vCPUs (Intel Xeon), summing to 57 s."]}}